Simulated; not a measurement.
{"formula": "Ca2Mg6Ge3", "space_group": "P-62m", "property": "plasma frequency and Fermi velocity", "method": {"name": "r²SCAN", "program": "The DFT code and BoltzTraP2 26.3.1", "known_error": "In our tests on 28 metals, its plasma frequencies missed the measured ones by 13% in the median and were mostly too high, most of all in the magnets Fe and FeSn, at 1.7 and 2.6 times the measured."}, "notes": ["BoltzTraP2 interpolated the bands from 80 irreducible k-points. The sums over the Fermi surface are at 300 K, without spin–orbit coupling. The plasma frequency is Drude's, unscreened. All electrons are taken to have one mean free path λ, which isn't calculated. Correlations that make electrons heavier are left out."], "values": {"plasma_frequency_eV": 2.55, "rms_fermi_velocity_1e5_m_per_s": 4.61, "resistivity_times_mean_free_path_1e-16_ohm_m2": 36.8, "lowest_plasma_frequency_eV": 1.92, "highest_plasma_frequency_eV": 3.5, "resistivity_times_mean_free_path_along_best_axis_1e-16_ohm_m2": 20.9, "resistivity_times_mean_free_path_along_worst_axis_1e-16_ohm_m2": 59.3}, "structure": {"cell": {"a": 8.196, "c": 4.47}, "sites": [["Ca", "2c", "1/3", "2/3", 0], ["Mg", "3f", 0.208, 0, 0], ["Mg", "3g", 0.703, 0, 0.5], ["Ge", "3g", 0.3773, 0, 0.5]], "relaxed_in": "r²SCAN", "starting_structure": "a calculated one from the Open Quantum Materials Database"}, "ground_state": {"method": "r²SCAN", "program": "dft", "energy_above_hull_meV_per_atom": 119, "magnetic_order": "none"}, "notes_on_the_results": {"notes": ["The plasma frequency is 1.92 eV in the ab plane and 3.50 along c, with a root mean square of 2.55. On their own k-mesh, these sums have 0.28 states per eV and atom at the Fermi level.", "The resistivity times λ is 59.3 × 10⁻¹⁶ Ω m² in the ab plane and 20.9 along c, with a harmonic mean of 36.8."]}, "run_times": {"this_property": ["r²SCAN single point with band energies (11 atoms, 225 k-points, bands at 42 k-points): 39 s on 4 vCPUs (Intel Xeon).", "r²SCAN single point with band energies, 2 runs (11 atoms, 225 k-points): 20 s (bands at 320 k-points) and 26 s (bands at 80 k-points) on 16 vCPUs (Intel Xeon).", "BoltzTraP2, band interpolation and Boltzmann transport, 2 runs (11 atoms, 4 bands): 2 s (42 irreducible k-points) and 3 s (80 irreducible k-points) on 4 vCPUs (AMD EPYC).", "Together these used 15 vCPU-minutes."]}}